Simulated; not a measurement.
{"formula": "RbNaFe2Br8", "space_group": "C2/m", "property": "orbital make-up of the electronic states", "method": {"name": "r²SCAN+U+rVV10 (U = 2.5 eV on Fe), with Löwdin's projections of the states", "program": "our DFT code", "known_error": "In our tests on eleven compounds of Cr to Ni, VASP's U, which acts on other orbitals than our DFT code's, gave the d states 1 to 9 points more of the valence edge, in one made the lowest empty state another band's, and moved the d states' centre up by up to 0.4 eV and the anion's p down by up to 0.6 in the five where those were compared, while another choice of orbitals often changes a share by 10 to 60% of itself."}, "notes": ["Our DFT code projects the states on free atoms' orbitals, made orthogonal by Löwdin's method, and our own script averages over energy, so counts and shares are approximate.", "A shell's centre is the mean energy of the middle 80% of its filled states, over all its element's atoms, and its marks are the means around their 10% and 90% points. Its count includes its share of the bonds, so a formally empty shell has one too.", "Energies are from the valence-band top, and states are counted down to −12 eV, or −17 for Rb 4p and Br 4p. A shell may have gaps between its marks, so its centre is a mean and needn't be a level. Weight in a distant band can pull a mark far out, and the centre too.", "The U lowers the filled states of the shell that it acts on and raises the empty ones, so these figures depend on its size.", "The shares of the highest filled and the lowest empty state are means over any states that are degenerate with them. Those within 0.3 eV can differ, since a flatter band nearby can outweigh that state.", "The rest of the states lies in shells that aren't named, such as most elements' outer s, or in no orbital, as between the atoms. Most metals' empty p shells aren't projected on, so their neighbours' counts and shares take in part of that weight.", "These states are calculated without spin–orbit coupling, which would split Br 4p and Rb 4p.", "The remaining notes are on the crystal's structure and ground state.", "In our tests on five chlorides and bromides, the gap in r²SCAN with a U was up to 1.5 eV too narrow.", "r²SCAN+U+rVV10 can choose the wrong magnetic order, or give one to a crystal that really has none."], "structure": {"cell": {"a": 10.872, "b": 7.713, "c": 9.928, "beta": 99.39}, "sites": [["Rb", "2a", 0, 0, 0], ["Na", "2c", 0, 0, 0.5], ["Fe", "4i", 0.4051, 0, 0.7213], ["Br", "4i", 0.2673, 0, 0.5145], ["Br", "4i", 0.317, 0, 0.922], ["Br", "8j", 0.0363, 0.2538, 0.7249]], "relaxed_in": "r²SCAN+U+rVV10 (U = 2.5 eV on Fe)", "starting_structure": "a calculated one from the Alexandria database"}, "values": {"filled_shells": {"Rb 4p": {"electrons_per_atom": 6.0, "centre_eV": -9.36, "lower_mark_eV": -9.4, "upper_mark_eV": -9.3}, "Fe 3d": {"electrons_per_atom": 5.9, "centre_eV": -5.43, "lower_mark_eV": -6.1, "upper_mark_eV": -1.4}, "Br 4p": {"electrons_per_atom": 5.5, "centre_eV": -1.34, "lower_mark_eV": -2.9, "upper_mark_eV": -0.3}}, "shares_within_0.3_eV_of_the_valence_band_top_percent": {"Br 4p": 96, "Fe 3d": 4, "the rest": 1}, "shares_within_0.3_eV_of_the_conduction_band_bottom_percent": {"Fe 3d": 78, "Br 4p": 20, "the rest": 3}, "shares_of_the_highest_filled_state_percent": {"Br 4p": 93, "Fe 3d": 6, "the rest": 1}, "shares_of_the_lowest_empty_state_percent": {"Fe 3d": 75, "Br 4p": 22, "the rest": 3}}, "ground_state": {"method": "r²SCAN+U+rVV10", "program": "our DFT code", "energy_above_hull_meV_per_atom": 34, "magnetic_order": "antiferromagnetic"}, "notes_on_the_results": {"notes": ["The highest energy at which Rb 4p holds most of the states is −9.27 eV, and the next band begins 3.15 eV above that."]}, "run_times": {"this_property": ["Our DFT code, r²SCAN+U+rVV10 single point with density of states (24 atoms, 36 k-points, 270-point k-mesh for the density of states, spin-polarised): 5.3 min on 16 vCPUs (Intel Xeon)."]}}